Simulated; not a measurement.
{"series": "Ions by the loss of Cl from MCp2Cl, in the gas", "what_changes": "the central atom, M", "about": "These values are gathered from the members' own records, and the series may have further members that aren't given here. A pair of members is compared in the methods that have both. The methods disagree on it if two put it in opposite orders, each by more than any stated margin, and it's otherwise too close to tell if one is within that margin. Signs are counted likewise. A percentage is null where the mean size is within the margin. Agreement between methods doesn't show that they're right.", "quantities": [{"quantity": "the threshold at 0 K of dissociative attachment, with the electron on what is lost, in eV", "methods_and_checks": ["A threshold is the least energy that an electron has to bring for the parts at rest, with no barrier or resonance calculated, and a negative one means that the step gives out energy. Single points in PySCF, in a triple-zeta basis with diffuse functions (quadruple zeta for CCSD(T)), on ωB97X-D3(BJ) structures, with a shared spin–orbit shift and, unless the value is vertical, zero-point energy. A member may never have been made. Each ion has the lowest form that any start reached. Other isomers weren't searched for, and may lie lower. Thresholds of attachment aren't checked against measurements."], "members": [{"member": "e⁻ + TiCp2Cl → TiCp2 + Cl⁻", "ωB97M-V": 0.64, "PBE0-D3(BJ)": 0.76, "r²SCAN-D4": 0.88, "B2GP-PLYP-D3(BJ)": 0.91}, {"member": "e⁻ + ZrCp2Cl → ZrCp2 + Cl⁻", "ωB97M-V": 1.69, "PBE0-D3(BJ)": 1.64, "r²SCAN-D4": 1.64, "B2GP-PLYP-D3(BJ)": 1.82}, {"member": "e⁻ + HfCp2Cl → HfCp2 + Cl⁻", "note": "The singlet of HfCp2 lies too close to its triplet to be sure of its spin.", "ωB97M-V": 1.93, "PBE0-D3(BJ)": 1.85, "r²SCAN-D4": 1.85, "B2GP-PLYP-D3(BJ)": 1.99}, {"member": "e⁻ + MoCp2Cl → MoCp2 + Cl⁻", "ωB97M-V": -0.09, "PBE0-D3(BJ)": -0.06, "r²SCAN-D4": -0.01, "B2GP-PLYP-D3(BJ)": 0.13}], "agreement": {"margin": 0.05, "all methods": {"on_each_member's_sign": {"agree": 3, "disagree": 1}, "on_each_pair's_order": {"agree": 6, "disagree": 0}}, "PBE0-D3(BJ) against ωB97M-V": {"on_each_member's_sign": {"agree": 4, "disagree": 0}, "on_each_pair's_order": {"agree": 6, "disagree": 0}, "mean_difference": 0.005, "mean_absolute_difference_as_percent_of_the_mean_size": 6.4, "mean_absolute_difference_in_changes_between_members_as_percent_of_their_mean_size": 9.6}, "r²SCAN-D4 against ωB97M-V": {"on_each_member's_sign": {"agree": 3, "disagree": 0, "too_close_to_tell": 1}, "on_each_pair's_order": {"agree": 6, "disagree": 0}, "mean_difference": 0.0475, "mean_absolute_difference_as_percent_of_the_mean_size": 10.3, "mean_absolute_difference_in_changes_between_members_as_percent_of_their_mean_size": 15.3}, "B2GP-PLYP-D3(BJ) against ωB97M-V": {"on_each_member's_sign": {"agree": 3, "disagree": 1}, "on_each_pair's_order": {"agree": 6, "disagree": 0}, "mean_difference": 0.17, "mean_absolute_difference_as_percent_of_the_mean_size": 15.6, "mean_absolute_difference_in_changes_between_members_as_percent_of_their_mean_size": 10.1}}}, {"quantity": "the threshold at 0 K of dissociative ionisation, in eV", "methods_and_checks": ["A threshold is the least energy that an electron has to bring for the parts at rest, with no barrier or resonance calculated, and a negative one means that the step gives out energy. Single points in PySCF, in a triple-zeta basis with diffuse functions (quadruple zeta for CCSD(T)), on ωB97X-D3(BJ) structures, with a shared spin–orbit shift and, unless the value is vertical, zero-point energy. A member may never have been made. Each ion has the lowest form that any start reached. Other isomers weren't searched for, and may lie lower. The check that follows covers only the members that are marked as within it. On 16 measured thresholds of dissociative ionisation (of halomethanes, three hydrides and three carbonyls), ωB97M-V is off by a mean of 0.25 eV (2.1%), which passes the limit of 3% that was set beforehand, as do its trends."], "members": [{"member": "e⁻ + TiCp2Cl → TiCp2⁺ + Cl + 2 e⁻", "ωB97M-V": 10.06, "PBE0-D3(BJ)": 10.03, "r²SCAN-D4": 10.18, "B2GP-PLYP-D3(BJ)": 10.09}, {"member": "e⁻ + ZrCp2Cl → ZrCp2⁺ + Cl + 2 e⁻", "ωB97M-V": 10.47, "PBE0-D3(BJ)": 10.4, "r²SCAN-D4": 10.53, "B2GP-PLYP-D3(BJ)": 10.52}, {"member": "e⁻ + HfCp2Cl → HfCp2⁺ + Cl + 2 e⁻", "ωB97M-V": 10.74, "PBE0-D3(BJ)": 10.67, "r²SCAN-D4": 10.81, "B2GP-PLYP-D3(BJ)": 10.79}, {"member": "e⁻ + MoCp2Cl → MoCp2⁺ + Cl + 2 e⁻", "ωB97M-V": 9.35, "PBE0-D3(BJ)": 9.26, "r²SCAN-D4": 9.4, "B2GP-PLYP-D3(BJ)": 9.54}], "agreement": {"margin": 0.05, "all methods": {"on_each_member's_sign": {"agree": 4, "disagree": 0}, "on_each_pair's_order": {"agree": 6, "disagree": 0}}, "PBE0-D3(BJ) against ωB97M-V": {"on_each_member's_sign": {"agree": 4, "disagree": 0}, "on_each_pair's_order": {"agree": 6, "disagree": 0}, "mean_difference": -0.065, "mean_absolute_difference_as_percent_of_the_mean_size": 0.6, "mean_absolute_difference_in_changes_between_members_as_percent_of_their_mean_size": 3.9}, "r²SCAN-D4 against ωB97M-V": {"on_each_member's_sign": {"agree": 4, "disagree": 0}, "on_each_pair's_order": {"agree": 6, "disagree": 0}, "mean_difference": 0.075, "mean_absolute_difference_as_percent_of_the_mean_size": 0.7, "mean_absolute_difference_in_changes_between_members_as_percent_of_their_mean_size": 4.8}, "B2GP-PLYP-D3(BJ) against ωB97M-V": {"on_each_member's_sign": {"agree": 4, "disagree": 0}, "on_each_pair's_order": {"agree": 6, "disagree": 0}, "mean_difference": 0.08, "mean_absolute_difference_as_percent_of_the_mean_size": 0.8, "mean_absolute_difference_in_changes_between_members_as_percent_of_their_mean_size": 10.5}}}, {"quantity": "the threshold at 0 K of dissociative attachment, with the electron on what remains, in eV", "methods_and_checks": ["A threshold is the least energy that an electron has to bring for the parts at rest, with no barrier or resonance calculated, and a negative one means that the step gives out energy. Single points in PySCF, in a triple-zeta basis with diffuse functions (quadruple zeta for CCSD(T)), on ωB97X-D3(BJ) structures, with a shared spin–orbit shift and, unless the value is vertical, zero-point energy. A member may never have been made. Each ion has the lowest form that any start reached. Other isomers weren't searched for, and may lie lower. Thresholds of attachment aren't checked against measurements."], "members": [{"member": "e⁻ + ZrCp2Cl → ZrCp2⁻ + Cl", "ωB97M-V": 5.01, "PBE0-D3(BJ)": 4.72, "r²SCAN-D4": 4.69, "B2GP-PLYP-D3(BJ)": 4.96}, {"member": "e⁻ + HfCp2Cl → HfCp2⁻ + Cl", "ωB97M-V": 5.42, "PBE0-D3(BJ)": 5.07, "r²SCAN-D4": 5.05, "B2GP-PLYP-D3(BJ)": 5.31}, {"member": "e⁻ + MoCp2Cl → MoCp2⁻ + Cl", "ωB97M-V": 3.04, "PBE0-D3(BJ)": 2.97, "r²SCAN-D4": 3.06, "B2GP-PLYP-D3(BJ)": 2.87}], "agreement": {"margin": 0.05, "all methods": {"on_each_member's_sign": {"agree": 3, "disagree": 0}, "on_each_pair's_order": {"agree": 3, "disagree": 0}}, "PBE0-D3(BJ) against ωB97M-V": {"on_each_member's_sign": {"agree": 3, "disagree": 0}, "on_each_pair's_order": {"agree": 3, "disagree": 0}, "mean_difference": -0.237, "mean_absolute_difference_as_percent_of_the_mean_size": 5.3, "mean_absolute_difference_in_changes_between_members_as_percent_of_their_mean_size": 11.8}, "r²SCAN-D4 against ωB97M-V": {"on_each_member's_sign": {"agree": 3, "disagree": 0}, "on_each_pair's_order": {"agree": 3, "disagree": 0}, "mean_difference": -0.223, "mean_absolute_difference_as_percent_of_the_mean_size": 5.3, "mean_absolute_difference_in_changes_between_members_as_percent_of_their_mean_size": 16.4}, "B2GP-PLYP-D3(BJ) against ωB97M-V": {"on_each_member's_sign": {"agree": 3, "disagree": 0}, "on_each_pair's_order": {"agree": 3, "disagree": 0}, "mean_difference": -0.11, "mean_absolute_difference_as_percent_of_the_mean_size": 2.4, "mean_absolute_difference_in_changes_between_members_as_percent_of_their_mean_size": 5.0}}}]}